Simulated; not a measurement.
{"formula": "C19H14F3N3", "space_group": "P-1", "property": "refractive index and optical absorption", "method": {"name": "r²SCAN+rVV10 by independent particles, moved to HSE06's gap, without excitons, local fields, phonons or spin–orbit coupling", "program": "dft", "known_error": "In our tests on three crystals of molecules or rare-gas atoms the refractive index was 6 to 9% too high, partly because their relaxed cells are denser than the measured ones."}, "notes": ["Local fields, which are strong in a molecule or a molecular ion, would lower the index most along its bonds, and can halve the birefringence.", "The onsets rest on HSE06's gap, which is too narrow in such crystals, and leave out excitons, which lower a real edge and so take back much of that error, or reverse it. In our two tests, that gap lay 0.3 and 0.4 eV above the measured edge of absorption.", "Coordinates of k are in the reciprocal axes of the conventional cell.", "The remaining notes are on the crystal's structure and ground state.", "In a crystal of molecules, the gap in r²SCAN+rVV10 was typically 35 to 45% narrower than by G₀W₀ in our tests."], "values": {"refractive_index_at_long_wavelengths": 1.87, "electronic_permittivity": 3.59, "refractive_index_at_589_nm": 1.99, "refractive_index_at_589_nm_by_polarisation": {"at 49° from b": 1.54, "at 30° from a": 2.01, "at 42° from b": 2.42}, "birefringence_at_long_wavelengths": 0.67, "birefringence_at_589_nm": 0.884, "abbe_number": 7.4, "onset_of_direct_absorption_at_1_per_μm_eV": 2.89, "onset_above_band_gap_eV": 0.05, "onset_of_direct_absorption_at_10_per_μm_eV": 2.92, "direct_absorption_at_589_nm_per_μm": 0, "efficiency_of_an_ideal_solar_cell_0.5_μm_thick_by_direct_absorption_percent": 5.6}, "structure": {"cell": {"a": 8.72, "b": 10.372, "c": 9.949, "alpha": 66.61, "beta": 63.42, "gamma": 71.37}, "sites": [["C", "2i", -0.0087, 0.2657, 0.0413], ["C", "2i", 0.029, 0.8008, 0.1546], ["C", "2i", 0.0343, 0.8809, 0.3512], ["C", "2i", 0.1012, 0.7197, 0.0481], ["C", "2i", 0.1098, 0.7975, 0.2535], ["C", "2i", 0.1261, 0.0277, 0.6452], ["C", "2i", 0.1325, 0.1079, 0.8415], ["C", "2i", 0.1244, 0.566, 0.6506], ["C", "2i", 0.1495, 0.1721, 0.0246], ["C", "2i", 0.2712, 0.6196, 0.0324], ["C", "2i", 0.2509, 0.4203, 0.4622], ["C", "2i", 0.2562, 0.1614, 0.1146], ["C", "2i", 0.255, 0.4507, 0.585], ["C", "2i", 0.3553, 0.9273, 0.7169], ["C", "2i", 0.3622, 0.8732, 0.6073], ["C", "2i", 0.3736, 0.3149, 0.3993], ["C", "2i", 0.3857, 0.3708, 0.6446], ["C", "2i", 0.4923, 0.7354, 0.4162], ["C", "2i", 0.4951, 0.7643, 0.5411], ["H", "2i", 0.0606, 0.6756, 0.8744], ["H", "2i", 0.0314, 0.6183, 0.5918], ["H", "2i", 0.0942, 0.8829, 0.4253], ["H", "2i", 0.0519, 0.5229, 0.7765], ["H", "2i", 0.1502, 0.4816, 0.4146], ["H", "2i", 0.1882, 0.6485, 0.6361], ["H", "2i", 0.2341, 0.7286, 0.2486], ["H", "2i", 0.2599, 0.5289, 0.1394], ["H", "2i", 0.3141, 0.5785, 0.9336], ["H", "2i", 0.3724, 0.672, 0.014], ["H", "2i", 0.3674, 0.294, 0.3035], ["H", "2i", 0.3931, 0.7984, 0.3674], ["H", "2i", 0.3916, 0.3925, 0.7402], ["H", "2i", 0.4418, 0.9099, 0.7751], ["N", "2i", 0.2049, 0.0252, 0.741], ["N", "2i", 0.2203, 0.9359, 0.5639], ["N", "2i", 0.2205, 0.0933, 0.9279], ["F", "2i", 0.1557, 0.1873, 0.2532], ["F", "2i", 0.3591, 0.0356, 0.1417], ["F", "2i", 0.3624, 0.2617, 0.0319]], "relaxed_in": "r²SCAN+rVV10", "starting_structure": "a measured one from the Crystallography Open Database"}, "ground_state": {"method": "r²SCAN+rVV10", "program": "dft", "energy_above_hull_meV_per_atom": 262, "magnetic_order": "none"}, "notes_on_the_results": {"notes": ["Every transition is moved up by 0.60 eV, which makes the least direct gap 2.89 eV, as in HSE06. The band gap in HSE06 is 2.84 eV, and without phonons nothing is absorbed between the two.", "The transition across r²SCAN+rVV10's least direct gap, at a point near k = (0.53, −0.08, 0.33), is weak: its Kane energy 2|p|²/m is 0.23 eV, as a mean over polarisations. The first transition at that point whose mean Kane energy is 1 eV or more lies 1.08 eV higher. But absorption is strong just above that gap, so the transition across the least direct gap doesn't describe the edge.", "Some polarisation reaches 1 per μm at 2.89 eV, and at 3.82 eV all of them do, a spread of 0.93 eV. The first polarisation lies at 54° from b and the last at 56° from b, 75° apart. In between, the strongest absorption falls back to 0.37 per μm, at 3.52 eV.", "Up to 10 eV, the mean ε₂, smoothed by 0.1 eV, has 5 peaks, of which the lowest in energy and the most prominent are 2.1 at 3.0 eV, 5.9 at 3.9 eV, 4.3 at 4.6 eV and 2.7 at 5.9 eV.", "The mean indices, the absorption, its onsets and the efficiency are from n and k averaged over the three principal polarisations, whose permittivities are the eigenvalues of the complex tensor. The electronic permittivity is the mean of those eigenvalues in the static limit, and so needn't be the mean index squared.", "Sunlight (AM1.5G) offers 2.8 mA/cm² above the band gap of 2.84 eV, of which a film 500 nm thick on a mirror, with no reflection at its front, absorbs 2.4. With only the radiative loss of a perfect absorber with that gap, a film's efficiency would be 5.6%.", "The remaining notes are on the crystal's structure and ground state.", "Its volume ends 9% smaller than in the measured structure from which it began. The calculation leaves out thermal and zero-point expansion."]}, "run_times": {"this_property": ["HSE06 single point with band energies (78 atoms, 12 k-points, bands at 7 k-points): 35 s on 32 vCPUs (Intel Xeon).", "r²SCAN+rVV10 single point with independent-particle optics (78 atoms, 36 k-points, 307 bands, k·p interpolation between the k-points): 1.9 min on 16 vCPUs (Intel Xeon).", "r²SCAN+rVV10 single point with independent-particle optics (78 atoms, 36 k-points, 1 k-point for the optics, 100 empty bands): 62 s on 16 vCPUs (Intel Xeon).", "Together these used 66 vCPU-minutes."]}}